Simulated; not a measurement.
{"formula": "Y5Si3", "space_group": "I4/mcm", "property": "magnetic ground state among collinear orders", "method": {"name": "r²SCAN", "program": "dft", "known_error": "On metals with no moment on V to Ni or in an f shell in our tests, it told rightly whether a magnet has a net moment or is an antiferromagnet in 4 of 7, gave moments to 7 of 18 that have no magnetic order, and made weak magnets' moments several times too large. Its competing phases and elements may have used any of our builds. Put on one zero, their energies agreed within 0.13 meV per atom in nine of ten, but about one magnetic run in fifty ended in another state."}, "notes": ["The moments are spins alone, and a site's is that within a sphere whose radius is about 0.4 of its atom's shortest bond.", "A label such as Y1 counts that element's sites, in the structure's order.", "The polarisation is averaged over about 0.1 eV.", "r²SCAN can give a metal moments that are too large, or that the real one lacks, and can choose the wrong order."], "caution": "Some of these results are doubtful; see the notes after them.", "structure": {"cell": {"a": 11.4, "c": 5.974}, "sites": [["Y", "4b", 0, 0.5, 0.25], ["Y", "16k", 0.0818, 0.2116, 0], ["Si", "4a", 0, 0, 0.25], ["Si", "8h", 0.1588, 0.6588, 0]], "relaxed_in": "r²SCAN", "starting_structure": "a calculated one from the Alexandria database"}, "values": {"magnetic_order": "ferromagnetic", "kind_of_order_is_decided_in_this_method": true, "net_moment_μB_per_formula_unit": 2.9, "magnetisation_T": 0.17, "site_moments_μB": {"Y1": 0.29, "Y2": 0.25, "Si1": -0.05, "Si2": -0.05}, "spin_polarisation_at_fermi_level_percent": 47, "list_of_orders": [{"order": "parallel spins", "energy_meV_per_magnetic_atom": 0}, {"order": "another order (0.2 μB on only 1/5 of the Y)", "energy_meV_per_magnetic_atom": 10.1}, {"order": "no moments", "energy_meV_per_magnetic_atom": 26}]}, "ground_state": {"method": "r²SCAN", "program": "dft", "energy_above_hull_meV_per_atom": 73}, "notes_on_the_results": {"notes": ["By their coarse meshes of k-points, the list's energies can be several meV off.", "The crystal lies 73 meV per atom above another structure of this formula, one from the Materials Project in space group P6_3/mcm.", "This is the lowest state found from 11 collinear starts. The list's distances and energies, per Y, are from rougher runs with fewer k-points, on the structure relaxed from parallel spins. With the two compared states relaxed and with the full k-points, the best other state lies 9.8 meV per Y higher."]}}